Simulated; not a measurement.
{"formula": "ScZrCS", "space_group": "P-3m1", "property": "Bader charges", "method": {"name": "r²SCAN, with Bader's analysis of the density", "program": "our DFT code", "known_error": "In our tests on over 100 crystals, our DFT code's and VASP's mean charges of an element differed by 0.01 e in the median, and by about 0.3 e at most, in perchlorates, where our DFT code's match a calculation with all the electrons."}, "notes": ["A Bader charge is not an oxidation state: in a salt it's usually smaller, and in an alloy it also counts how the atoms share the space.", "Our own script averages the atoms' charges, and gives any maximum of the density on a bond between two like atoms of a non-metal or metalloid to those atoms.", "Electrons between the atoms, as in an electride, count as an atom's unless the density has a maximum there."], "structure": {"cell": {"a": 3.44, "c": 12.059}, "sites": [["Sc", "2d", "1/3", "2/3", 0.1], ["Zr", "2d", "1/3", "2/3", 0.3984], ["C", "1a", 0, 0, 0], ["C", "1b", 0, 0, 0.5], ["S", "2d", "1/3", "2/3", 0.7502]], "relaxed_in": "r²SCAN", "starting_structure": "a calculated one from the Open Quantum Materials Database"}, "values": {"mean_charges_e": {"Sc": 1.74, "Zr": 1.86, "C": -2.21, "S": -1.4}, "mean_basin_volumes_Å3": {"Sc": 9.9, "Zr": 12.6, "C": 16.7, "S": 22.6}}, "ground_state": {"method": "r²SCAN", "program": "our DFT code", "energy_above_hull_meV_per_atom": 30, "magnetic_order": "none"}, "run_times": {"this_property": ["Our DFT code, r²SCAN single point with Bader charges (8 atoms, 784 k-points): 15 s on 4 vCPUs (AMD EPYC)."]}}